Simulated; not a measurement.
{"material": "amorphous Hf₈₆La₁₄ oxide", "family": "amorphous high-κ oxides", "design": {"base": "Hf", "second": "La", "second_percent": 14, "third": null, "third_percent": 0, "fourth": null, "fourth_percent": 0, "nitrogen": 0}, "nominal_atomic_percent": {"Hf": 29.35, "La": 4.78, "O": 65.87}, "method": "The learned potential PET-MAD-S 1.6 cooled 6 melts of about 99 atoms (starting temperature 4300 to 4500 K) at 95 to 98 K/ps, with its pressure corrected to DFT's, to 45% of their starting temperature, and then to 300 K in a few ps. r²SCAN+rVV10 then relaxed each glass's atoms and volume at 0 K. Springs kept the hot anions from pairing. So fast a quench leaves more disorder than a real glass has, and the composition may really crystallise or unmix. VASP then calculated the cells in r²SCAN+rVV10 at one k-point, without spin. A learned potential proposes how the ions follow a strain or a field, and directions in which it slides are pinned. That can leave one cell's modulus a fifth too high. The moduli are Voigt's averages, an upper bound. Neighbours are counted within 1.32 times the cation's usual distance to its three nearest anions, and their means are over the cations. The mean bond length averages each kind of bond's median. The formation energy is from the elements' crystals and molecules, with no correction. The electrons' responses are plain r²SCAN's. The spectrum is of independent electrons on a finer mesh, with the empty bands raised by HSE06's shift. Tauc's line is fitted where α is 30,000 to 200,000 per cm, and no gap is given where it ends well below the cells' lowest transitions. The index is at 633 nm, from ε∞ in a finite field, with that spectrum's dispersion.", "check_against_measurements": {"summary": "Against measurements on dense films and bulk glasses of oxides and oxynitrides, this method's mean error, and its root-mean-square error in a change, were: density 1% low and 5% (45 cases); Young's modulus 18% low and 21% (29 cases); index 1% high and 3% (34 cases); dielectric constant κ 3% low and 37% (76 cases); Tauc gap 13% low and 23% (31 cases, and 1 with no value). Over amorphous materials of all sorts, they were 1% high and 2% for 50 bond lengths, and 1% high and 13% for 53 coordination numbers. No formation energy or thermal conductivity was compared.", "properties": {"density": {"bar": "met", "least_change_taken_as_resolved": "12%"}, "Young's modulus": {"bar": "missed, with an error in a change of 21% (23% among films), against a bar of 11% and 64% for predicting no change", "least_change_taken_as_resolved": "26%"}, "refractive index": {"bar": "missed, with an error in a change of 4.1% among films, against a bar of 3.5% and 19% for predicting no change", "least_change_taken_as_resolved": "7%"}, "dielectric constant κ": {"bar": "missed, with an error in a change of 37% (45% among films), against a bar of 15% and 90% for predicting no change", "least_change_taken_as_resolved": "57%"}, "Tauc gap": {"bar": "missed, with an error in a change of 23%, against a bar of 9% and 39% for predicting no change", "least_change_taken_as_resolved": "26%"}, "mean bond length": {"bar": "missed, with an error in a change of 2.7% among films, against a bar of 2% and 22% for predicting no change", "least_change_taken_as_resolved": "4%"}, "mean coordination number": {"bar": "missed, with an error in a change of 13% (15% among films), against a bar of 10% and 69% for predicting no change", "least_change_taken_as_resolved": "17%"}}}, "density_g_per_cm3": {"mean": 8.985, "standard_error": 0.1, "cells": 6}, "youngs_modulus_gpa": {"mean": 140.829, "standard_error": 5.466, "cells": 6}, "refractive_index": {"mean": 2.074, "standard_error": 0.009, "cells": 4}, "static_dielectric_constant": {"mean": 18.468, "standard_error": 0.73, "cells": 4}, "tauc_gap_ev": {"mean": 5.585, "standard_error": 0.027, "cells": 4}, "mean_coordination": {"mean": 6.532, "standard_error": 0.094, "cells": 6}, "mean_bond_length_angstrom": {"mean": 2.167, "standard_error": 0.008, "cells": 6}, "formation_energy_ev_per_atom": {"mean": -3.755, "standard_error": 0.009, "cells": 6}, "neighbours": {"Hf": {"O": {"number": 6.36, "median_distance_angstrom": 2.101}}, "La": {"O": {"number": 7.607, "median_distance_angstrom": 2.514}}, "O": {"Hf": {"number": 2.839, "median_distance_angstrom": 2.101}, "La": {"number": 0.543, "median_distance_angstrom": 2.514}}}, "spectrum": {"note": "Near and below the gap it includes the defect states that so fast a quench leaves.", "photon_energy_ev": [4.6, 5.1, 5.6, 6.1, 6.6, 7.1, 7.6, 8.1, 8.6], "epsilon_2": [0.0, 0.0, 0.024, 0.412, 1.481, 3.102, 4.464, 5.04, 5.293]}, "notes_on_the_results": {"remarks": ["HSE06's highest filled and lowest empty levels at Γ, which may be a defect's, lie 5.52, 5.33, 5.58, 5.49 eV apart in the cells. It puts the six levels on each side of the gap 1.14 eV further apart, on average, than r²SCAN does.", "Tauc's line is fitted to the cells' mean r²SCAN spectrum of independent electrons, raised by that much, where α is 30,000 to 200,000 cm⁻¹. α first reaches 10,000 cm⁻¹ at 5.80 eV and 100,000 cm⁻¹ at 6.35 eV.", "The cells' own indices are 2.095, 2.081, 2.069, 2.051, and those cells' mean density is 8.943 g/cm³."]}, "run_times": ["melt and quench on the learned potential PET-MAD-S 1.6 (with VASP's single points, to correct its pressure), 5 runs (97 to 102 atoms): 3,233 to 7,321 s each on 4 vCPUs (AMD EPYC, Intel Xeon).", "r²SCAN+rVV10 relaxation in VASP, 6 runs (97 to 102 atoms): 365 to 2,176 s each on 16 vCPUs (AMD EPYC, Intel Xeon).", "r²SCAN response to a field in VASP, 4 runs (97 to 102 atoms): 1,762 to 3,338 s each on 16 vCPUs (AMD EPYC, Intel Xeon).", "r²SCAN+rVV10 force constants in VASP, 4 runs (97 to 102 atoms): 677 to 1,213 s each on 16 vCPUs (AMD EPYC, Intel Xeon).", "r²SCAN+rVV10 elastic constants in VASP, 6 runs (97 to 102 atoms): 1,070 to 2,039 s each on 16 vCPUs (AMD EPYC).", "HSE06 levels in VASP, 4 runs (97 to 102 atoms): 234 to 389 s each on 16 vCPUs (AMD EPYC, Intel Xeon).", "r²SCAN optical spectrum in VASP, 4 runs (97 to 102 atoms): 599 to 1,291 s each on 16 vCPUs (AMD EPYC, Intel Xeon).", "melt and quench on the learned potential PET-MAD-S 1.6 (100 atoms): 3,372 s on 4 vCPUs (Intel Xeon)."]}